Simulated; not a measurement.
{"formula": "Zr3Ni2Si4", "space_group": "C2/m", "property": "band gap", "method": {"name": "HSE06, without phonons or spin–orbit coupling", "program": "dft", "known_error": "In our tests HSE06 closed several narrow gaps, of up to 0.3 eV, and an optical one of 0.75 eV. A zero can also be false where the real crystal has a lower symmetry."}, "values": {"band_gap_eV": 0.0}, "structure": {"cell": {"a": 9.692, "b": 3.919, "c": 7.666, "beta": 108.53}, "sites": [["Zr", "2a", 0, 0, 0], ["Zr", "4i", 0.3715, 0, 0.306], ["Ni", "4i", 0.3306, 0, 0.6672], ["Si", "4i", 0.0967, 0, 0.4178], ["Si", "4i", 0.2803, 0, 0.9305]], "relaxed_in": "r²SCAN", "starting_structure": "a calculated one from the Alexandria database"}, "ground_state": {"method": "r²SCAN", "program": "dft", "energy_above_hull_meV_per_atom": 27, "band_gap_eV": 0.0, "magnetic_order": "none"}, "run_times": {"this_property": ["HSE06 single point with band energies (9 atoms, 144 k-points, bands at 11 k-points): 26 s on 16 vCPUs (AMD EPYC)."]}}